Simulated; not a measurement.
{"material": "amorphous As₃₅Sb₃₀Se₃₅", "family": "infrared chalcogenide glasses", "design": {"base": "As", "second": "Sb", "second_percent": 30, "third": "Se", "third_percent": 35, "fourth": null, "fourth_percent": 0}, "nominal_atomic_percent": {"As": 35.0, "Sb": 30.0, "Se": 35.0}, "method": "One cell of this glass, which learned potentials quenched from the melt and DFT then relaxed. One cell's values scatter about the glass's. The melts were cooled under a load, which was chosen to bring six trial glasses near their measured densities. So fast a quench leaves more disorder than a real glass has, and the composition may really crystallise or unmix. VASP then calculated the cells in r²SCAN+rVV10 at one k-point, without spin. A cell counts as relaxed if no force is over 0.15 eV/Å. A learned potential proposes how the ions follow a strain or a field, and directions in which it slides are pinned. That can leave one cell's modulus a fifth too high. The moduli are Voigt's averages, an upper bound. Neighbours are counted within 0.4 Å of the sum of their covalent radii but not across four-membered rings, and their means are over the atoms. The mean bond length averages each kind of bond's median. The formation energy is from the elements' crystals and molecules, whose runs had their own cutoff and k-meshes, with no correction. The electrons' responses are plain r²SCAN's. The spectrum is of independent electrons on a finer mesh, with the empty bands raised by HSE06's shift. Tauc's line is fitted where α is 100,000 to 400,000 per cm. The index is at 1550 nm, from that spectrum alone. The index leaves out the defects' absorption, below the Tauc gap or under 0.25 eV in r²SCAN. A nearly gapless cell's index can be a fifth from the others'.", "check_against_measurements": {"summary": "Against measurements on chalcogenide films and glasses, this method's mean error, and its root-mean-square error in a change, were: density 3% low and 4% (32 cases, and 1 with no value); Young's modulus 14% low and 20% (32 cases); index 7% high and 11% (18 cases); dielectric constant κ 4% high and 24% (8 cases, and 2 with no value); Tauc gap 22% low and 29% (27 cases). Over amorphous materials of all sorts, they were 1% high and 2% for 50 bond lengths, and 1% high and 13% for 53 coordination numbers. Between like materials the Tauc gap did no better than predicting no change. There were too few cases to judge dielectric constant κ. No formation energy or thermal conductivity was compared.", "properties": {"density": {"bar": "met", "least_change_taken_as_resolved": "10%"}, "Young's modulus": {"bar": "missed, with an error in a change of 20%, against a bar of 13% and 44% for predicting no change", "least_change_taken_as_resolved": "22%"}, "refractive index": {"bar": "missed, with an error in a change of 11%, against a bar of 3.5% and 22% for predicting no change", "least_change_taken_as_resolved": "13%"}, "mean bond length": {"bar": "missed, with an error in a change of 2.7% among films, against a bar of 2% and 22% for predicting no change", "least_change_taken_as_resolved": "4%"}, "mean coordination number": {"bar": "missed, with an error in a change of 13% (15% among films), against a bar of 10% and 69% for predicting no change", "least_change_taken_as_resolved": "17%"}}, "failed": {"Tauc gap, between like materials": "an error in a change of 29%, against a bar of 9% and 24% for predicting no change"}}, "atoms_in_the_cell": {"As": 34, "Sb": 30, "Se": 34}, "density_g_per_cm3": 5.217, "youngs_modulus_gpa": 23.762, "mean_coordination": 2.714, "mean_bond_length_angstrom": 2.606, "formation_energy_ev_per_atom": -0.03, "bulk_modulus_gpa": 18.877, "shear_modulus_gpa": 9.209, "failures": [], "structure_from_the_learned_potential": {"cubic_cell_side_angstrom": 14.03, "positions_angstrom": {"As": [[6.509, 11.353, 8.435], [5.547, 11.903, 1.733], [4.34, 0.382, 13.656], [11.483, 11.631, 12.326], [6.841, 0.472, 13.714], [2.665, 9.169, 4.705], [5.913, 3.315, 1.864], [10.253, 3.972, 2.333], [5.142, 8.573, 10.855], [7.589, 12.12, 10.581], [0.629, 12.435, 5.111], [9.329, 13.069, 9.057], [6.169, 10.91, 3.862], [10.034, 12.734, 2.141], [3.322, 12.635, 2.504], [9.598, 4.363, 10.836], [13.398, 4.903, 7.096], [13.298, 9.003, 11.659], [3.83, 9.046, 0.968], [10.995, 3.453, 12.633], [8.277, 9.807, 3.171], [13.916, 11.46, 11.624], [6.732, 1.715, 3.539], [7.256, 2.893, 13.89], [8.7, 11.441, 7.283], [7.137, 13.786, 2.023], [9.628, 2.42, 0.463], [13.412, 11.518, 9.198], [9.85, 11.456, 4.206], [1.072, 9.228, 2.796], [11.012, 11.455, 9.91], [8.409, 2.253, 10.773], [8.243, 12.932, 5.376], [13.407, 10.628, 3.891]], "Sb": [[1.929, 10.929, 0.916], [9.714, 9.123, 9.352], [4.365, 1.045, 4.767], [10.987, 5.948, 0.727], [4.397, 9.467, 7.397], [1.589, 4.226, 4.324], [12.644, 2.79, 2.179], [9.639, 4.279, 7.81], [8.532, 6.324, 4.57], [12.353, 8.459, 8.261], [11.178, 9.513, 0.499], [3.773, 6.221, 10.868], [0.636, 0.28, 3.168], [2.815, 9.868, 11.185], [3.205, 11.723, 5.003], [2.997, 1.982, 8.688], [5.882, 0.183, 10.348], [12.826, 7.289, 4.59], [13.248, 0.161, 8.524], [6.789, 5.858, 2.27], [10.131, 0.805, 5.862], [12.59, 11.815, 1.626], [2.603, 6.611, 0.964], [5.873, 5.572, 7.532], [4.994, 8.549, 3.454], [1.479, 2.36, 13.521], [13.757, 3.629, 10.613], [5.897, 8.373, 13.417], [7.76, 6.279, 11.261], [10.931, 1.27, 10.939]], "Se": [[0.104, 4.999, 2.329], [6.62, 7.752, 5.747], [11.714, 2.614, 8.21], [0.849, 4.728, 12.772], [0.689, 6.848, 6.446], [1.7, 4.226, 8.973], [4.048, 12.966, 11.723], [11.848, 13.016, 6.62], [7.925, 6.787, 8.657], [11.051, 8.581, 6.045], [4.19, 3.013, 6.533], [5.508, 4.445, 10.061], [5.482, 13.447, 7.858], [13.84, 8.479, 13.891], [3.925, 2.573, 12.735], [1.098, 8.027, 10.467], [9.796, 7.985, 11.673], [12.189, 5.942, 8.957], [10.867, 7.82, 2.545], [3.643, 7.047, 8.07], [3.552, 5.77, 3.276], [7.904, 2.358, 8.439], [1.446, 0.548, 7.161], [8.509, 10.433, 0.878], [10.706, 13.723, 13.097], [10.567, 0.782, 3.271], [13.406, 2.127, 4.606], [11.681, 5.027, 5.31], [0.566, 1.217, 11.32], [2.689, 2.091, 2.974], [2.781, 10.93, 8.796], [4.792, 5.916, 13.541], [8.441, 6.255, 0.264], [7.961, 4.041, 5.629]]}}, "structure_relaxed_by_dft": {"cubic_cell_side_angstrom": 14.142, "positions_angstrom": {"As": [[6.379, 11.572, 8.368], [5.453, 12.097, 1.961], [4.329, 0.469, 13.908], [11.287, 11.585, 12.231], [6.813, 0.635, 14.047], [2.174, 9.39, 4.838], [5.962, 3.533, 2.037], [10.291, 4.021, 2.523], [5.132, 8.746, 10.702], [7.669, 11.869, 10.501], [0.287, 12.702, 4.83], [9.425, 13.018, 9.07], [6.071, 11.095, 4.128], [9.957, 12.886, 2.117], [3.058, 12.6, 2.469], [9.914, 4.565, 11.064], [13.375, 4.484, 7.064], [13.346, 9.21, 11.902], [4.293, 9.067, 1.312], [11.027, 3.407, 12.965], [7.983, 9.874, 3.032], [13.788, 11.749, 11.893], [6.87, 1.925, 3.705], [7.312, 3.059, 0.043], [8.603, 11.494, 7.289], [7.06, 14.027, 2.25], [9.649, 2.447, 0.675], [13.533, 11.718, 9.394], [9.762, 11.368, 4.065], [0.899, 9.32, 2.735], [11.115, 11.358, 9.755], [8.463, 2.607, 10.915], [8.284, 12.934, 5.307], [13.306, 10.886, 3.528]], "Sb": [[2.221, 10.684, 0.851], [10.442, 8.828, 8.97], [4.59, 1.053, 4.899], [11.004, 6.071, 0.915], [4.95, 8.919, 7.534], [1.656, 4.352, 4.271], [12.694, 2.875, 2.254], [9.747, 4.586, 7.707], [8.872, 6.474, 4.394], [13.346, 8.363, 8.453], [10.765, 9.65, 0.375], [3.763, 6.365, 10.613], [0.813, 0.38, 2.938], [2.863, 10.157, 10.741], [2.805, 11.908, 5.024], [3.001, 1.759, 8.79], [6.313, 0.043, 10.769], [13.128, 7.271, 4.546], [13.319, 0.201, 8.689], [6.798, 6.133, 2.324], [10.162, 0.721, 5.789], [12.338, 11.93, 1.237], [2.77, 6.881, 0.94], [6.101, 4.882, 8.049], [4.779, 8.715, 4.473], [1.434, 2.518, 13.775], [13.876, 3.464, 10.739], [5.857, 8.43, 13.326], [7.958, 6.456, 11.337], [10.836, 1.344, 11.14]], "Se": [[0.083, 5.07, 2.272], [7.913, 8.464, 5.681], [11.581, 2.724, 7.865], [0.75, 4.802, 12.762], [0.934, 6.384, 6.074], [1.627, 3.969, 9.0], [4.234, 13.154, 11.946], [11.821, 13.157, 6.864], [7.753, 6.9, 8.742], [12.178, 9.065, 6.229], [3.962, 2.963, 6.601], [5.533, 4.422, 10.581], [5.681, 13.905, 8.212], [13.45, 8.625, 0.021], [3.914, 2.657, 13.021], [1.313, 8.139, 11.34], [9.812, 8.348, 11.479], [12.626, 5.866, 8.972], [10.83, 8.111, 2.607], [3.806, 6.524, 7.868], [3.591, 5.883, 3.203], [7.974, 2.672, 8.531], [1.435, 0.212, 7.371], [8.16, 10.755, 0.683], [10.014, 13.569, 12.722], [11.251, 0.389, 3.408], [13.649, 2.202, 4.577], [11.666, 5.222, 5.442], [0.553, 1.127, 11.714], [3.002, 1.914, 2.992], [2.705, 10.174, 8.119], [4.735, 6.002, 13.526], [8.497, 6.361, 0.32], [8.039, 4.319, 5.663]]}}, "run_times": ["melt and quench on a learned NEP in LAMMPS, and an anneal on PET-MAD-S 1.6, 6 runs (98 to 102 atoms): 772 to 1,178 s each on 4 vCPUs (AMD EPYC, Intel Xeon).", "r²SCAN+rVV10 relaxation in VASP, 6 runs (98 to 102 atoms): 893 to 2,186 s each on 16 vCPUs (AMD EPYC, Intel Xeon).", "r²SCAN response to a field in VASP, 2 runs (98 to 99 atoms): 2,693 to 8,177 s each on 16 vCPUs (AMD EPYC).", "r²SCAN+rVV10 force constants in VASP, 2 runs (98 to 99 atoms): 541 to 872 s each on 16 vCPUs (AMD EPYC, Intel Xeon).", "r²SCAN+rVV10 elastic constants in VASP, 6 runs (98 to 102 atoms): 803 to 1,860 s each on 16 vCPUs (AMD EPYC, Intel Xeon).", "HSE06 levels in VASP, 4 runs (98 to 99 atoms): 217 to 254 s each on 16 vCPUs (AMD EPYC).", "r²SCAN optical spectrum in VASP, 4 runs (98 to 99 atoms): 516 to 1,262 s each on 16 vCPUs (AMD EPYC).", "r²SCAN response to a field in VASP, with no result, 2 runs: 85 to 3,947 s each on 16 vCPUs (AMD EPYC, Intel Xeon)."]}